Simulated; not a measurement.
{"formula": "Sr4BiS2", "space_group": "Cmcm", "property": "effective masses", "method": {"name": "r²SCAN+rVV10 without spin–orbit coupling or phonons, as the bare bands' conductivity masses, averaged over each edge's carriers at 300 K", "program": "The DFT code and BoltzTraP2 26.3.1", "known_error": "We have no test on magnets or on bands as narrow as its holes', whose masses depend strongly on the functional, and whose real carriers often hop as small polarons."}, "notes": ["A carrier's mass is the harmonic mean over directions.", "The distance to the next band is the least at one k-point, among the states within 0.1 eV of the edge.", "Spin–orbit coupling on its heavy atoms can change the masses markedly.", "The moments are held in their order, which a real crystal may have lost at 300 K. Another order, even of nearly the same energy, can halve or double a heavy mass.", "The remaining notes are on the crystal's structure and ground state.", "Without spin–orbit coupling, the gap in r²SCAN+rVV10 of a compound of Pb, Bi or Po can be far wider than the real one, as it is in PbTe and Bi₂Te₃.", "r²SCAN+rVV10 can choose the wrong magnetic order, or give one to a crystal that really has none."], "caution": "The crystal's structure or ground state is in some doubt; see the notes after the results.", "structure": {"cell": {"a": 4.479, "b": 14.139, "c": 14.53}, "sites": [["Sr", "4a", 0, 0, 0], ["Sr", "4c", 0, 0.4372, 0.25], ["Sr", "8f", 0, 0.2665, 0.6197], ["Bi", "4c", 0, 0.1121, 0.25], ["S", "8f", 0, 0.3671, 0.0554]], "relaxed_in": "r²SCAN+rVV10", "starting_structure": "a calculated one from the Alexandria database"}, "values": {"electron_mass_mₑ": 0.38, "electron_masses_by_direction_mₑ": {"along a": 0.23, "along b": 0.4, "along c": 0.85}, "electron_density_of_states_mass_mₑ": 0.4, "effective_density_of_conduction_states_at_300_K_per_cm3": 6.4e+18, "distance_to_the_next_conduction_band_of_its_spin_eV": 0.19, "hole_mass_mₑ": 6.0, "hole_masses_by_direction_mₑ": {"along c": 3.8, "along b": 7.0, "along a": 10}, "hole_density_of_states_mass_mₑ": 6.5, "effective_density_of_valence_states_at_300_K_per_cm3": 4.2e+20, "distance_to_the_next_valence_band_of_its_spin_eV": 0.0}, "ground_state": {"method": "r²SCAN+rVV10", "program": "dft", "energy_above_hull_meV_per_atom": 68, "magnetic_order": "antiferromagnetic"}, "notes_on_the_results": {"notes": ["The magnetic cell is twice as large as the crystal's primitive cell. That folds the bands, so the next band can be the same one, brought from another wavevector.", "The remaining notes are on the crystal's structure and ground state.", "The ground state's band edges weren't searched for again with spin–orbit coupling, so its gap with that may be too wide."]}, "run_times": {"this_property": ["r²SCAN+rVV10 single point with band energies, 7 runs (28 atoms, 96 k-points, spin-polarised): from 58 s (bands at 1 k-point) to 9.7 min (bands at 320 k-points) on 16 vCPUs, summing to 26 min.", "BoltzTraP2, band interpolation and Boltzmann transport (28 atoms, 20 bands, 496 irreducible k-points): 15 s on 4 vCPUs (AMD EPYC).", "Together these used 7.1 vCPU-hours."]}}